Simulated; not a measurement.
{"formula": "CrPd5Au6", "space_group": "Immm", "property": "orbital make-up of the electronic states", "method": {"name": "r²SCAN, with Löwdin's projections of the states", "program": "our DFT code", "known_error": "In our tests on 61 crystals, our DFT code and VASP agreed within 0.05 eV on a centre and 1 point on a share nine times in ten, but another choice of orbitals often changes a share by 10 to 60% of itself, and typically moves a centre by 0.1 eV, or by 0.3 for an early metal's d and 0.7 for a metal's p."}, "notes": ["Our DFT code projects the states on free atoms' orbitals, made orthogonal by Löwdin's method, and our own script averages over energy, so counts and shares are approximate.", "A shell's centre is the mean energy of the middle 80% of its filled states, over all its element's atoms, and its marks are the means around their 10% and 90% points. Its count includes its share of the bonds, so a formally empty shell has one too.", "Energies are from the Fermi level, and states are counted down to −12 eV, or −17 for Cr 3d. A shell may have gaps between its marks, so its centre is a mean and needn't be a level. Weight in a distant band can pull a mark far out, and the centre too.", "Densities of states are of both spins, and are converged to about 5%, except beside narrow peaks and in dips. Those at the Fermi level are averaged over about 0.1 eV, so beside a steep edge they take in its tail.", "The rest of the states lies in shells that aren't named, such as most elements' outer s, or in no orbital, as between the atoms. Most metals' empty p shells aren't projected on, so their neighbours' counts and shares take in part of that weight.", "These states are calculated without spin–orbit coupling, which would split Au 5d.", "The remaining notes are on the crystal's structure and ground state.", "r²SCAN puts the magnetic metals Cr, Fe and Co too low in energy beside many of their compounds, so one that has been made can seem unstable, most of all where that element is among its competing phases.", "r²SCAN can give a metal moments that are too large, or that the real one lacks, and can choose the wrong order."], "structure": {"cell": {"a": 4.038, "b": 7.922, "c": 12.128}, "sites": [["Cr", "2a", 0, 0, 0], ["Pd", "2d", 0.5, 0, 0.5], ["Pd", "4i", 0, 0, 0.3322], ["Pd", "4j", 0.5, 0, 0.162], ["Au", "4h", 0, 0.2486, 0.5], ["Au", "8l", 0, 0.2506, 0.1667]], "relaxed_in": "r²SCAN", "starting_structure": "a calculated one from the Alexandria database"}, "values": {"filled_shells": {"Cr 3d": {"electrons_per_atom": 4.9, "centre_eV": -1.44, "lower_mark_eV": -4.5, "upper_mark_eV": -0.3}, "Pd 4d": {"electrons_per_atom": 9.4, "centre_eV": -2.13, "lower_mark_eV": -4.9, "upper_mark_eV": -0.6}, "Au 5d": {"electrons_per_atom": 9.7, "centre_eV": -4.23, "lower_mark_eV": -5.8, "upper_mark_eV": -1.7}}, "states_at_the_fermi_level_per_eV_per_atom": 0.46, "mean_states_per_eV_per_atom_in_ranges_from_the_fermi_level": {"−1.5 to 0 eV": 1.53, "−0.3 to 0 eV": 0.74, "0 to 0.3 eV": 0.39, "0 to 1.5 eV": 0.31}, "shares_at_the_fermi_level_percent": {"Pd 4d": 40, "Cr 3d": 20, "Au 5d": 14, "the rest": 26}, "states_at_the_fermi_level_per_eV_per_atom_of_its_element": {"Cr 3d": 1.08, "Pd 4d": 0.44, "Au 5d": 0.13}}, "ground_state": {"method": "r²SCAN", "program": "our DFT code", "energy_above_hull_meV_per_atom": 11, "magnetic_order": "antiferromagnetic"}, "notes_on_the_results": {"notes": ["Within 1.5 eV of the Fermi level the density of states, per eV and atom and averaged over about 0.1 eV, is highest (2.04) at −1.25 eV. Within 1.5 eV of the Fermi level it is lowest (0.26) at +1.10 eV."]}, "run_times": {"this_property": ["Our DFT code, r²SCAN single point with density of states (24 atoms, 180 k-points, 900-point k-mesh for the density of states, spin-polarised): 3.1 min on 16 vCPUs (AMD EPYC)."]}}